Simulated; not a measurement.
{"formula": "YTiTaO6", "space_group": "P2_1/c", "property": "large polarons", "method": {"name": "r²SCAN, by Fröhlich's model and Feynman's solution of it, from the band masses, the Born charges and the vibrations at Γ", "program": "dft", "known_error": "In our tests on six simple semiconductors and halides, the electrons' coupling lay within 20% of the value that follows from measurements in five (listed by Devreese, arXiv:cond-mat/0004497) and was half of it in CuCl (whose measured phonon we took from memory), and holes, edges of d or f bands and compounds of Pb, Bi or Po weren't tested."}, "notes": ["Spin–orbit coupling is left out. Where an edge is made of the levels of Ta, other than s levels, it can change that carrier's mass severalfold, and the other values change with the mass.", "Masses are in electron masses, at the polar phonons' energy from each band edge, and α is the Fröhlich coupling. The model leaves out short-range forces, which can trap a carrier whatever its α.", "The remaining notes are on the crystal's structure and ground state.", "In a wide-gap oxide of Ti, V, Nb, Ta, Mo or W, the gap in r²SCAN is typically 0 to 15% below the measured edge of absorption, by our tests."], "values": {"electron_frohlich_coupling": null, "electron_polaron_binding_meV": null, "electron_polaron_mass_m_e": null, "hole_frohlich_coupling": 3.44, "hole_polaron_binding_meV": 285, "hole_polaron_mass_m_e": 7.1, "mean_longitudinal_polar_phonon_meV": 79}, "structure": {"cell": {"a": 5.186, "b": 14.627, "c": 5.573, "beta": 90.4}, "sites": [["Y", "4e", 0.2463, 0.0002, 0.2328], ["Ti", "4e", 0.1831, 0.6646, 0.187], ["Ta", "4e", 0.3217, 0.1691, 0.6776], ["O", "4e", 0.034, 0.0926, 0.5598], ["O", "4e", 0.0838, 0.5871, 0.41], ["O", "4e", 0.1483, 0.2396, 0.3662], ["O", "4e", 0.3566, 0.7419, 0.861], ["O", "4e", 0.4159, 0.0852, 0.9089], ["O", "4e", 0.4656, 0.5932, 0.0661]], "relaxed_in": "r²SCAN", "starting_structure": "a guess, made by putting other elements into another crystal's structure, and relaxing or resizing it with learned potentials"}, "ground_state": {"method": "r²SCAN", "program": "dft", "energy_above_hull_meV_per_atom": 0, "magnetic_order": "none"}, "notes_on_the_results": {"notes": ["ε∞ is 4.75 and ε₀ is 21.7, and 1/ε∞ − 1/ε₀, as a mean over directions, is 0.164. The longitudinal polar modes that screen most lie between 42 and 106 meV.", "Electrons, at Γ: by our interpolation, one of their bands is flat, or curves the other way, in some direction, so no mass is given, and the model isn't applied.", "Holes, at Γ: the conductivity mass is 2.9, and α uses ⟨√m⟩² = 2.5. Summed over the polar modes, α is 3.44, and with a mean phonon of 79 meV the length √(ħ/2mω) is 4.4 Å. The polaron is bound by 285 meV, and its mass is 7.1. With the band's anisotropy, the coupling adds to the polaron's mass, to first order, as α = 4.07 would in a round band. By direction and band, the masses run from about 1.1 to 5.8 or more, so one mass stands for them only roughly. So heavy a carrier, with so short a length, may really be a small polaron, which this model doesn't describe. The band is no ellipsoid, and by a rough estimate its warping could change the polaron's mass by a tenth to a fifth.", "Each band within 0.12 eV of an edge is calculated out to 0.4 Å⁻¹ from it, and interpolated smoothly between the calculated directions. The conductivity mass is from the carriers' mean squared speed in those bands, by Boltzmann's weights. Their kT is set to two fifths of the phonons' energy, so that a parabolic band's current would be carried at that energy.", "For the coupling and the range of masses, a band is taken as a parabola in each direction, which understates α and the polaron's mass where it flattens further out. Where it doesn't reach the phonons' energy, the parabola is fitted where it comes nearest to that, and is rough. In the coupling, a split-off band counts by its Boltzmann factor at 300 K, or is left out if it's over 0.04 eV away and flat in some direction. A polaron's mass is the conductivity mass times the factor that Feynman's whole solution gives for the ellipsoid that best fits its band."]}, "run_times": {"this_property": ["r²SCAN DFPT Γ-point phonons, permittivity and Born charges with their ground state (36 atoms, 24 k-points, further k-points of its own for the field's response): 2.9 min on 16 vCPUs (Intel Xeon).", "r²SCAN single point with band energies (36 atoms, 24 k-points, bands at 105 k-points): 51 s on 16 vCPUs (Intel Xeon).", "Together these used 61 vCPU-minutes."]}}